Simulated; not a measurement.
{"formula": "Rb2TlCu2F7", "space_group": "I4/mmm", "property": "relaxed structure and formation energy", "method": {"name": "r²SCAN", "program": "our DFT code", "known_error": "On oxides and halides in our tests, it missed measured formation enthalpies by 0.07 eV per atom and volumes by 1% on average. Its competing phases and elements may have used any of our builds. Put on one zero, their energies agreed within 0.13 meV per atom in nine of ten, but about one magnetic run in fifty ended in another state."}, "notes": ["A learned potential took the relaxation's first steps, and DFT finished it. No distortion of lower symmetry was looked for, except any that an order of spins or orbitals brings, so the crystal may be unstable against one.", "The values with spin–orbit coupling rest on a further run, with no atom moved and the spins started along c. All the others leave it out. In our tests on six compounds, our DFT code and VASP differed by 0.01 eV per atom on average in the coupling's effect on the formation energy.", "The hull is built from a list of measured and predicted phases of these elements, in the same method. Most of those were relaxed by a learned potential and then loosely by DFT, which in a few left the potential's cell as it was.", "In our tests the cohesive energies of 22 transition metals missed by 0.4 eV per atom on average, and a compound carries its elements' errors in proportion.", "Without spin–orbit coupling, which lowers free atoms of Tl, Pb, Bi and Po, the cohesive energy is too high.", "The states at the Fermi level are averaged over about 0.1 eV.", "A label such as F1 counts that element's sites, in the structure's order.", "The formation energy is relative to bcc Rb, hcp Tl, fcc Cu and F₂ molecules.", "Our list of phases has no other structure of this formula, so none was compared.", "Without a U, r²SCAN can turn an insulating oxide or halide with moments into a metal.", "r²SCAN can give a metal moments that are too large, or that the real one lacks, and can choose the wrong order."], "caution": "Some of these results are doubtful; see the notes after them.", "values": {"formation_energy_eV_per_atom": -2.252, "energy_above_hull_meV_per_atom": 45, "cohesive_energy_eV_per_atom": 3.71, "band_gap_eV": 0.0, "states_at_fermi_level_per_eV_per_atom": 0.16, "unenhanced_sommerfeld_coefficient_mJ_per_K2_per_mol_of_atoms": 0.37, "density_g_per_cm3": 5.7, "volume_Å3_per_atom": 15.43, "magnetic_order": "antiferromagnetic", "kind_of_order_is_decided_in_this_method": true, "net_moment_μB_per_formula_unit": 0.0, "formation_energy_with_spin_orbit_eV_per_atom": -2.236, "band_gap_with_spin_orbit_eV": 0.0, "states_at_fermi_level_with_spin_orbit_per_eV_per_atom": 0.16, "dimensions_of_bonding": 3, "is_polar": false, "nearest_neighbours_Å": {"Cu–F": 1.92, "Rb–F": 2.82, "Tl–F": 2.88}, "neighbours": {"Rb": "9 F (4 at 2.82, 1 at 2.84 and 4 at 2.95 Å)", "Tl": "12 F (8 at 2.88 and 4 at 2.95 Å) [TlF₁₂ cuboctahedron]", "Cu": "6 F (1 at 1.92, 1 at 1.97 and 4 at 2.09 Å) [CuF₆ octahedron]", "F1": "2 Cu at 1.97 Å (180° apart) and 4 Tl at 2.95 Å", "F2": "1 Cu at 1.92 Å and 5 Rb (1 at 2.84 and 4 at 2.95 Å)", "F3": "2 Cu at 2.09 Å (179° apart), 2 Rb at 2.82 Å and 2 Tl at 2.88 Å"}, "shortest_distances_of_other_pairs_Å": {"Rb–Cu": 3.52, "Tl–Cu": 3.55, "Rb–Tl": 3.88, "Cu–Cu": 3.94}, "lowest_mixture_of_other_formulas": [{"formula": "RbCuF3", "space_group": "I4/mcm", "share_of_atoms": 0.833, "formation_energy_eV_per_atom": -2.38, "structure_is_from": "the Materials Project"}, {"formula": "TlF", "space_group": "Pbcm", "share_of_atoms": 0.167, "formation_energy_eV_per_atom": -1.882, "structure_is_from": "the Materials Project"}], "energy_above_that_mixture_meV_per_atom": 45}, "structure": {"cell": {"a": 4.175, "c": 21.237}, "sites": [["Rb", "4e", 0, 0, 0.1829], ["Tl", "2a", 0, 0, 0], ["Cu", "4e", 0, 0, 0.4073], ["F", "2b", 0, 0, 0.5], ["F", "4e", 0, 0, 0.3167], ["F", "8g", 0, 0.5, 0.0935]], "relaxed_in": "r²SCAN", "before_relaxation": {"source": "a calculated one from the Alexandria database", "space_group": "I4/mmm", "cell": {"a": 4.188, "c": 21.953}, "sites": [["Rb", "4e", 0, 0, 0.1843], ["Tl", "2a", 0, 0, 0], ["Cu", "4e", 0, 0, 0.4064], ["F", "2b", 0, 0, 0.5], ["F", "4e", 0, 0, 0.3149], ["F", "8g", 0, 0.5, 0.0945]]}}, "notes_on_the_results": {"notes": ["Through its 12 F, Tl shares faces with 4 Tl and 8 Cu, and corners with 4 Tl. Through its 6 F, Cu shares faces with 4 Tl, and corners with 5 Cu (Cu–F–Cu 179 to 180°). That count leaves out Rb.", "The Cu ions lie on a symmetry axis and, by a rough count from the net moment, may have their d level partly filled, and no run started from a Jahn–Teller distortion that alternates from ion to ion. So r²SCAN could have missed a gap that needs such a distortion, or an order of the orbitals or charges."]}, "run_times": {"relaxation_and_ground_state": ["The learned potential PET-MAD, first guess at the structure, which DFT may not use (12 atoms): 21 s on 4 vCPUs (Intel Xeon).", "Our DFT code, r²SCAN single point, 7 runs: from 13 s (12 atoms, 144 k-points, spin-polarised, light settings) to 27 s (24 atoms, 72 k-points, spin-polarised, light settings) on 4 vCPUs (Intel Xeon), summing to 2.2 min.", "Our DFT code, r²SCAN single point, 7 runs (spin-polarised): from 12 s (24 atoms, 100 k-points, light settings) to 48 s (24 atoms, 288 k-points) on 16 vCPUs (Intel Xeon), summing to 2.5 min.", "Our DFT code, r²SCAN relaxation, 6 runs (spin-polarised): from 14 s (12 atoms, 243 k-points, 6 steps) to 36 s (24 atoms, 120 k-points, 7 steps) on 16 vCPUs (Intel Xeon), summing to 2.7 min.", "Our DFT code, r²SCAN single point with band energies (12 atoms, 576 k-points, bands at 119 k-points, spin-polarised): 25 s on 16 vCPUs (Intel Xeon).", "Our DFT code, r²SCAN single point with density of states (12 atoms, 147 k-points, 1,176-point k-mesh for the density of states, spin-polarised): 22 s on 16 vCPUs (Intel Xeon).", "Our DFT code, r²SCAN+SOC single point with density of states (12 atoms, 147 k-points, 1,176-point k-mesh for the density of states): 73 s on 16 vCPUs (Intel Xeon).", "Together these used 2.1 vCPU-hours."]}}